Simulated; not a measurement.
{"formula": "Tb4GaSbS9", "space_group": "Aea2", "property": "the band gap in LAK, TASK, mTASK or HLE17, semilocal stand-ins for a hybrid", "method": {"name": "a meta-GGA made for gaps, starting from the crystal as relaxed in r²SCAN", "program": "VASP 6.6.1", "settings": {"functional": "HLE17"}, "run_in": "HLE17", "in_general": "Each meta-GGA is self-consistent on the ground state's structure and magnetic order, without spin–orbit coupling. Against measured gaps, our mean signed errors for s–p semiconductors and for insulators over 4.5 eV were: TASK +0.1 and −0.5 eV, mTASK +0.4 and +0.5, LAK −0.2 and −2.4, HLE17 −0.3 and −1.7, and r²SCAN −0.6 and −2.5. All were low for oxides with empty d shells, and TASK averaged −0.7 in oxides and fluorides. VASP gives the levels, and our own scripts find the band edges. Any check in GPAW calls Libxc through a wrapper of our own for LAK and HLE17, and makes some of its PAW files afresh.", "caveats": ["HLE17's authors scaled its exchange and correlation empirically, partly to match semiconductors' measured band gaps, and this crystal may have been among those used.", "Our PAW files hold the 4f electrons of Tb in the core, as those of a trivalent ion, so its 4f moments and levels are left out unless a method treats that shell by name."]}, "values": {"band_gap_in_HLE17_in_eV": 2.62, "excess_of_the_least_direct_gap_over_the_band_gap_in_HLE17_in_eV": 0}, "structure": {"cell": {"a": 13.535, "b": 13.895, "c": 14.151}, "sites": [["Tb", "8b", 0.0997, 0.1719, 0], ["Tb", "8b", 0.104, 0.1096, 0.4526], ["Tb", "8b", 0.1857, 0.1661, 0.7187], ["Tb", "8b", 0.1878, 0.3904, 0.4916], ["Ga", "8b", 0.0906, 0.3949, 0.2272], ["Sb", "8b", 0.114, 0.4207, 0.7635], ["S", "4a", 0, 0, 0.0078], ["S", "4a", 0, 0, 0.6349], ["S", "8b", 0.0125, 0.1927, 0.8199], ["S", "8b", 0.0694, 0.2538, 0.5751], ["S", "8b", 0.0816, 0.0941, 0.2561], ["S", "8b", 0.0997, 0.4093, 0.9361], ["S", "8b", 0.1886, 0.3011, 0.1324], ["S", "8b", 0.1972, 0.4867, 0.3154], ["S", "8b", 0.2444, 0.2324, 0.3868], ["S", "8b", 0.2466, 0.0579, 0.0711]], "relaxed_in": "r²SCAN", "starting_structure": "a measured one from the Crystallography Open Database"}, "notes_on_the_results": {"notes": ["Band gap in HLE17, by VASP, on the structure that r²SCAN gave: 2.62 eV, direct, at the zone-boundary point k = (0, 0, 1). Here k is in the reciprocal axes of the conventional cell.", "Band gap in r²SCAN itself, by our DFT code in the ground state: 2.60 eV, indirect, from a point near k = (0.35, 0.03, 0) to the zone-boundary point k = (0, 0, 1)."]}, "run_times": {"this_calculation": ["VASP, HLE17 ground state and band-edge search (60 atoms, 8 k-points): 86 min on 16 vCPUs (AMD EPYC)."]}}